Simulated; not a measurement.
{"formula": "PdRuF6", "space_group": "R-3", "property": "dielectric response", "method": {"name": "r²SCAN finite displacements for the vibrations and the Born charges, by forces and Berry phases, and HSE06 perturbation theory for the electronic permittivity, at 0 K, in its magnetic order and averaged over that order's domains", "program": "dft", "known_error": "In our tests of this method on magnetic insulators in which HSE06 gave a value, most of them with a U, the electronic permittivity was typically 5% from the measured one (12 crystals, whose mean errors reached 10%), and the static one typically 7% (15, many measured at room temperature, whose mean errors reached 21%), but no tested crystal had a moment on a 4d or 5d metal."}, "notes": ["Perturbation theory here doesn't take r²SCAN with spin, so the electronic permittivity is HSE06's, on the same structure.", "The indices and the reflectance, at normal incidence, hold well below the gap and above the vibrations, and the polarisability is by Clausius and Mossotti's relation. A single permittivity is a mean over directions, and the single index and the reflectance follow from the mean electronic permittivity. The principal indices are listed lowest first, and the birefringence is their spread.", "Tensors have x along a and y in the plane of a and b, and a Born tensor is that of the atom at its site's listed position, with a row for each direction of the field.", "The listed frequencies are harmonic, at Γ and transverse, with each degenerate set given once. Stability away from Γ wasn't calculated.", "The remaining notes are on the crystal's structure and ground state.", "r²SCAN can choose the wrong magnetic order, or give one to a crystal that really has none."], "caution": "Some of these results are doubtful; see the notes after them.", "structure": {"cell": {"a": 5.048, "c": 14.259}, "sites": [["Pd", "3a", 0, 0, 0], ["Ru", "3b", 0, 0, 0.5], ["F", "18f", -0.0066, 0.3052, 0.579]], "relaxed_in": "r²SCAN", "starting_structure": "a calculated one, made by putting other elements into a structure from the Materials Project or the Crystallography Open Database and relaxing it with the learned potential PET-OMat"}, "values": {"static_permittivity": 5.65, "electronic_permittivity": 3.3, "ionic_permittivity": 2.35, "refractive_index": 1.82, "principal_refractive_indices": [1.791, 1.791, 1.865], "birefringence": 0.074, "reflectance_below_the_gap": 0.084, "electronic_polarisability_Å3_per_formula_unit": 10.9, "static_permittivity_tensor": [[5.27, 0, 0], [0, 5.27, 0], [0, 0, 6.42]], "electronic_permittivity_tensor": [[3.21, 0, 0], [0, 3.21, 0], [0, 0, 3.48]], "born_charges_e": [{"site": "Pd", "mean": 2.68, "tensor": [[2.52, -0.28, 0], [0.28, 2.52, 0], [0, 0, 3.0]]}, {"site": "Ru", "mean": 4.0, "tensor": [[3.85, 1.01, 0], [-1.01, 3.85, 0], [0, 0, 4.3]]}, {"site": "F", "mean": -1.11, "tensor": [[-0.55, 0.19, 0.14], [0.44, -1.58, -1.0], [0.32, -0.94, -1.22]]}], "infrared_active_frequencies_cm-1": [168, 170, 206, 255, 336, 357, 545, 557], "permittivity_that_each_adds": [0.42, 0.44, 0.03, 0.01, 0.07, 0.11, 0.81, 0.46], "other_optical_frequencies_cm-1": [132, 213, 259, 280, 480, 567], "highest_polar_longitudinal_frequency_cm-1": 663}, "ground_state": {"method": "r²SCAN", "program": "dft", "energy_above_hull_meV_per_atom": 0, "magnetic_order": "antiferromagnetic", "kind_of_order_is_decided_in_this_method": false}, "notes_on_the_results": {"notes": ["Of the 2.35 that the ions add to the mean permittivity, 0.81 comes from the vibration at 545 cm⁻¹ (kinetic energy 74% F and 26% Ru), 0.46 from that at 557 cm⁻¹ (72% F and 28% Ru) and 0.44 from that at 170 cm⁻¹ (53% Pd and 41% F). The lowest vibration that adds 0.1 or more is at 168 cm⁻¹ (51% F and 41% Pd), and adds 0.42. The polar vibrations' mean frequency, weighted by what each adds and taken over inverse squares, is 253 cm⁻¹.", "The lowest optical vibration's kinetic energy is 100% F, and the highest one's 100% F.", "Where the gap without exact exchange is narrow or closed, as it is here, HSE06's electronic permittivity can be far off.", "Whether it has a gap depends on its magnetic state, since it is a metal in at least one other that was tried.", "The structure's symmetry forbids piezoelectricity.", "For comparison, the crystal was relaxed again and calculated wholly in PBEsol, with a U of 3.5 eV on Pd and 3.5 eV on Ru. Its volume there is 0.8% larger. Its gap on the k-mesh is then 1.53 eV. That gives a mean electronic permittivity of 4.00 and a static one of 6.46, with the lowest vibration at 126 cm⁻¹. That relaxation, and any run in PBEsol with phonons or Berry phases, count in this record's times, but not in its values.", "The remaining notes are on the crystal's structure and ground state.", "The magnetic order is undecided, since the states that were compared may fill their orbitals differently.", "In its magnetic order, a distortion strains the crystal by up to 0.4% and shifts atoms by up to 0.02 Å, which is averaged out in the structure that is given.", "Without a U, the gap in r²SCAN of a compound with moments on an open d shell can be several times too narrow.", "The ground state leaves out spin–orbit coupling, which is strong on Ru, and can change or remove the moments, and with them the order and any gap."]}, "run_times": {"this_property": ["r²SCAN finite-difference Γ-point phonons with their ground state (16 atoms, 192 k-points, spin-polarised): 10 min on 16 vCPUs (AMD EPYC).", "r²SCAN single point with Berry-phase polarisation, 25 runs (16 atoms, 280 k-points, spin-polarised): 20 to 81 s each on 16 vCPUs (AMD EPYC), summing to 24 min.", "HSE06 single point (16 atoms, 36 k-points, spin-polarised): 39 s on 16 vCPUs (AMD EPYC).", "HSE06 DFPT permittivity and Born charges with their ground state (16 atoms, 36 k-points, further k-points of its own for the field's response, spin-polarised): 8.4 min on 32 vCPUs (AMD EPYC).", "PBEsol+U single point, 4 runs (16 atoms, spin-polarised): from 7 s (24 k-points, light settings) to 14 s (48 k-points) on 4 vCPUs (AMD EPYC), summing to 43 s.", "PBEsol+U single point (16 atoms, 192 k-points, spin-polarised): 19 s on 16 vCPUs (AMD EPYC).", "PBEsol+U search for the lowest filling of the orbitals, 2 runs (16 atoms, 12 k-points, spin-polarised, light settings): 4 to 31 s each on 4 vCPUs (AMD EPYC).", "PBEsol+U relaxation (16 atoms, 48 k-points, spin-polarised, 5 steps): 14 s on 16 vCPUs (AMD EPYC).", "PBEsol+U single point with band energies, 2 runs (16 atoms, 192 k-points, spin-polarised): 16 s (bands at 28 k-points) and 24 s (bands at 132 k-points) on 16 vCPUs (AMD EPYC).", "PBEsol+U DFPT Γ-point phonons, permittivity and Born charges with their ground state (16 atoms, 72 k-points, further k-points of its own for the field's response, spin-polarised): 1.9 min on 16 vCPUs (AMD EPYC).", "Together these used 15 vCPU-hours."]}}